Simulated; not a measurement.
{"series": "Selective deposition: each inhibitor on bare TiN(100)", "what_changes": "the inhibitor", "about": "These values are gathered from the members' own records, and the series may have further members that aren't given here. A pair of members is compared in the methods that have both. The methods disagree on it if two put it in opposite orders, each by more than any stated margin, and it's otherwise too close to tell if one is within that margin. Signs are counted likewise. A percentage is null where the mean size is within the margin. Agreement between methods doesn't show that they're right.", "quantities": [{"quantity": "the whole molecule's adsorption energy, in eV", "methods_and_checks": ["Plane-wave PAW DFT on slabs in the DFT code. Learned potentials proposed the structures, r²SCAN+rVV10 converged them, and any other method is a single point on those. Energies have no zero-point terms. The fastest of the searched reactions is taken for each member, by transition-state theory at 250 °C and 10 Pa, so its sort can change along the series. No rate can exceed the gas's collisions with a site. A star marks what is bound to the surface, and an amorphous face is one small patch, whose sites may not be typical. A product can fall back until its by-product leaves, or until a further step uses it up, which is assumed to take a second. An H atom that splits off an arriving molecule on a metal is assumed not to return. This method's transition states missed our check against measurements: r²SCAN+rVV10 put 18 of 19, mostly of small molecules on silicon and metals, lower against the gas than experiments do, and was off by 0.38 eV on average (76% of their mean size, or 3.7 decades in a rate at 250 °C), and rev-vdW-DF2 by 0.30 eV (59%). A second check judged r²SCAN+rVV10's mean errors by pass marks that we fixed beforehand. Its measurements are mostly of small molecules, and its desorptions mostly of weakly bound ones, near 200 K. The 55 free-energy barriers to desorption from metals were 22% off, mostly too high, which passes, but is no better than guessing one value for all (rev-vdW-DF2 was 30% off, mostly too low, and misses). Without Au and Ag r²SCAN+rVV10's error is 32%, which would miss. The 31 on bare oxides and graphite were 18% off, which passes (rev-vdW-DF2 was 29% off, and misses). The 20 prefactors of desorption were 1.5 decades off, mostly too high, which only just passes, but is no better than guessing one value for all. The 16 free-energy barriers to a first reaction on metals were 26% off, mostly too low, which misses (rev-vdW-DF2 was 26% off, mostly too low, and misses). The 14 free-energy barriers to a layer's decomposition on metals were 51% off, mostly too high, which misses, and is no better than guessing one value for all (rev-vdW-DF2 was 50% off, and misses). The worst was four times too high, in a perfect layer that left its fragments no free site, and 3 more layers gave no value. The 10 chances that a precursor reacts at a collision were 4.2 decades off, too high in 8, which misses, and is no better than guessing one value for all (rev-vdW-DF2 was 4.0 decades off, too high in 8, and misses). About half of those references are our estimates from the dose that saturates a face, whereas the calculation is for its best site. The 12 chances that H₂ or CH₄ reacts at a collision with a metal were 1.6 decades off, too high in 12, which passes (rev-vdW-DF2 was 1.0 decades off, too high in 10, and passes). The 43 full layers' densities were 27% off, which misses. On metals the outcome was right for 42 of 43 molecules that react on heating, and 18 of 27 that leave whole, which misses. Another 5 of its slowest cases hadn't ended. No rate was checked for a precursor of Mo, Ru or Hf, on a native oxide, or for any precursor on a layer. These are calculated steps on ideal slabs, and no forecast of whether or where a film grows, even where the methods agree. A rule that we built on such steps called 22 of 50 published cases of selective deposition rightly (44%), where always saying “no selectivity” gets 25."], "members": [{"member": "APTES [(3-aminopropyl)triethoxysilane]", "note": "The bound molecule comes within 2.7 Å of its periodic image, so its energy includes that contact.", "r²SCAN+rVV10": -2.99, "rev-vdW-DF2": -2.52, "optB88-vdW": -2.8}, {"member": "AcOH [acetic acid]", "r²SCAN+rVV10": -1.21, "rev-vdW-DF2": -1.04, "optB88-vdW": -1.12}, {"member": "BuCCH [1-hexyne]", "r²SCAN+rVV10": -1.17, "rev-vdW-DF2": -0.79, "optB88-vdW": -1.0}, {"member": "BuCHCH₂ [1-hexene]", "note": "The bound molecule comes within 2.9 Å of its periodic image, so its energy includes that contact.", "r²SCAN+rVV10": -0.86, "rev-vdW-DF2": -0.69, "optB88-vdW": -0.86}, {"member": "BuCN [pentanenitrile]", "r²SCAN+rVV10": -1.06, "rev-vdW-DF2": -0.92, "optB88-vdW": -1.05}, {"member": "BuNH₂ [butylamine]", "r²SCAN+rVV10": -1.34, "rev-vdW-DF2": -1.19, "optB88-vdW": -1.32}, {"member": "BuPO₃H₂ [butylphosphonic acid]", "note": "The bound molecule's P has become five-fold, by a covalent bond to the face's N. The binding includes that addition, and no barrier to it was searched for.", "r²SCAN+rVV10": -1.8, "rev-vdW-DF2": -1.46, "optB88-vdW": -1.58}, {"member": "BuSH [butanethiol]", "r²SCAN+rVV10": -1.06}, {"member": "CF₃COOH [trifluoroacetic acid]", "r²SCAN+rVV10": -1.7, "rev-vdW-DF2": -1.25}, {"member": "CF₃C₂H₄SH [3,3,3-trifluoropropanethiol]", "r²SCAN+rVV10": -0.99, "rev-vdW-DF2": -0.82, "optB88-vdW": -0.97}, {"member": "C₆H₆ [benzene]", "r²SCAN+rVV10": -0.78, "rev-vdW-DF2": -0.64, "optB88-vdW": -0.77}, {"member": "EtI [iodoethane]", "r²SCAN+rVV10": -0.71, "rev-vdW-DF2": -0.6, "optB88-vdW": -0.7}, {"member": "EtOH [ethanol]", "r²SCAN+rVV10": -0.9, "rev-vdW-DF2": -0.77, "optB88-vdW": -0.86}, {"member": "EtSH [ethanethiol]", "rev-vdW-DF2": -0.76}, {"member": "Et₂S [diethyl sulfide]", "rev-vdW-DF2": -0.94, "optB88-vdW": -1.06}, {"member": "Et₂S₂ [diethyl disulfide]", "r²SCAN+rVV10": -1.08, "optB88-vdW": -1.09}, {"member": "HCOOH [formic acid]", "r²SCAN+rVV10": -1.17, "rev-vdW-DF2": -1.0}, {"member": "Hacac [acetylacetone (enol)]", "r²SCAN+rVV10": -2.19, "rev-vdW-DF2": -1.7, "optB88-vdW": -1.95}, {"member": "HexSH [hexanethiol]", "note": "The bound molecule comes within 2.3 Å of its periodic image, so its energy includes that contact.", "r²SCAN+rVV10": -1.31, "rev-vdW-DF2": -1.12, "optB88-vdW": -1.32}, {"member": "Hhfac [hexafluoroacetylacetone (enol)]", "r²SCAN+rVV10": -3.35, "rev-vdW-DF2": -2.72, "optB88-vdW": -3.03}, {"member": "Hthd [2,2,6,6-tetramethyl-3,5-heptanedione (enol)]", "note": "Its cell is the wider one.", "r²SCAN+rVV10": -2.37, "optB88-vdW": -2.16}, {"member": "IMe [1,3-dimethylimidazol-2-ylidene]", "r²SCAN+rVV10": -1.58, "rev-vdW-DF2": -1.41}, {"member": "MeSH [methanethiol]", "r²SCAN+rVV10": -0.8, "rev-vdW-DF2": -0.72, "optB88-vdW": -0.78}, {"member": "MeSO₃H [methanesulfonic acid]", "r²SCAN+rVV10": -0.97, "rev-vdW-DF2": -0.8, "optB88-vdW": -0.92}, {"member": "NMe₃ [trimethylamine]", "r²SCAN+rVV10": -1.12, "rev-vdW-DF2": -0.97, "optB88-vdW": -1.09}, {"member": "OctPO₃H₂ [octylphosphonic acid]", "note": "Its cell is the wider one. The bound molecule comes within 2.5 Å of its periodic image, so its energy includes that contact. The bound molecule's P has become five-fold, by a covalent bond to the face's N. The binding includes that addition, and no barrier to it was searched for.", "r²SCAN+rVV10": -2.24}, {"member": "OctSH [1-octanethiol]", "note": "Its cell is the wider one.", "rev-vdW-DF2": -1.31, "optB88-vdW": -1.56}, {"member": "PhCOOH [benzoic acid]", "r²SCAN+rVV10": -1.88, "rev-vdW-DF2": -1.44}, {"member": "PhNMe₂ [N,N-dimethylaniline]", "r²SCAN+rVV10": -1.44, "rev-vdW-DF2": -1.21, "optB88-vdW": -1.41}, {"member": "PhPO₃H₂ [phenylphosphonic acid]", "r²SCAN+rVV10": -2.18, "optB88-vdW": -1.86}, {"member": "PhSH [benzenethiol]", "r²SCAN+rVV10": -1.2, "rev-vdW-DF2": -1.03, "optB88-vdW": -1.18}, {"member": "Si(nBu)(OH)₃ [butyltrihydroxysilane]", "r²SCAN+rVV10": -2.17, "optB88-vdW": -1.92}, {"member": "Si(nPr)(OMe)₃ [trimethoxy(propyl)silane]", "note": "The bound molecule comes within 2.8 Å of its periodic image, so its energy includes that contact.", "r²SCAN+rVV10": -2.31, "rev-vdW-DF2": -1.92, "optB88-vdW": -2.13}, {"member": "Si(nPr)Cl₃ [trichloro(propyl)silane]", "r²SCAN+rVV10": -1.91, "rev-vdW-DF2": -1.63, "optB88-vdW": -1.82}, {"member": "SiH₃(nBu) [butylsilane]", "rev-vdW-DF2": -0.92, "optB88-vdW": -1.0}, {"member": "SiMe(NMe₂)₃ [tris(dimethylamino)(methyl)silane]", "r²SCAN+rVV10": -1.31, "rev-vdW-DF2": -1.0, "optB88-vdW": -1.25}, {"member": "SiMe₂(C₂H₄CF₃)(NMe₂) [(dimethylamino)dimethyl(3,3,3-trifluoropropyl)silane]", "r²SCAN+rVV10": -1.4, "rev-vdW-DF2": -1.1, "optB88-vdW": -1.37}, {"member": "SiMe₂(NMe₂)₂ [bis(dimethylamino)dimethylsilane]", "r²SCAN+rVV10": -1.43, "rev-vdW-DF2": -1.17, "optB88-vdW": -1.4}, {"member": "SiMe₂(nBu)(NMe₂) [butyl(dimethylamino)dimethylsilane]", "note": "The bound molecule comes within 2.4 Å of its periodic image, so its energy includes that contact.", "r²SCAN+rVV10": -1.53, "rev-vdW-DF2": -1.24}, {"member": "SiMe₂(nOct)(NMe₂) [(dimethylamino)dimethyl(octyl)silane]", "note": "Its cell is the wider one. The bound molecule comes within 2.4 Å of its periodic image, so its energy includes that contact.", "r²SCAN+rVV10": -1.89, "optB88-vdW": -1.92}, {"member": "SiMe₂Cl₂ [dichlorodimethylsilane]", "r²SCAN+rVV10": -1.6, "optB88-vdW": -1.43}, {"member": "SiMe₃(NHSiMe₃) [hexamethyldisilazane]", "r²SCAN+rVV10": -1.0, "rev-vdW-DF2": -0.77, "optB88-vdW": -0.99}, {"member": "SiMe₃(NMe₂) [(dimethylamino)trimethylsilane]", "r²SCAN+rVV10": -1.21, "rev-vdW-DF2": -0.98, "optB88-vdW": -1.16}, {"member": "SiMe₃(OMe) [methoxytrimethylsilane]", "r²SCAN+rVV10": -1.03, "rev-vdW-DF2": -0.83, "optB88-vdW": -0.99}, {"member": "SiMe₃Cl [chlorotrimethylsilane]", "r²SCAN+rVV10": -0.71, "rev-vdW-DF2": -0.57, "optB88-vdW": -0.71}, {"member": "SiPh(OMe)₃ [trimethoxy(phenyl)silane]", "note": "The bound molecule comes within 2.6 Å of its periodic image, so its energy includes that contact.", "r²SCAN+rVV10": -2.49, "rev-vdW-DF2": -2.04, "optB88-vdW": -2.27}, {"member": "acetone", "r²SCAN+rVV10": -1.33, "rev-vdW-DF2": -0.96}, {"member": "aniline", "rev-vdW-DF2": -1.16, "optB88-vdW": -1.31}, {"member": "benzotriazole", "optB88-vdW": -1.53}, {"member": "butanal", "r²SCAN+rVV10": -1.59, "rev-vdW-DF2": -1.19, "optB88-vdW": -1.39}, {"member": "ethanedithiol [1,2-ethanedithiol]", "r²SCAN+rVV10": -1.22, "rev-vdW-DF2": -1.1, "optB88-vdW": -1.21}, {"member": "hexyne [3-hexyne]", "r²SCAN+rVV10": -1.14, "rev-vdW-DF2": -0.75, "optB88-vdW": -0.95}, {"member": "iPrOH [isopropanol]", "r²SCAN+rVV10": -0.95, "rev-vdW-DF2": -0.82, "optB88-vdW": -0.92}, {"member": "imidazole", "r²SCAN+rVV10": -1.14, "rev-vdW-DF2": -1.03, "optB88-vdW": -1.11}, {"member": "nPrCOOH [butanoic acid]", "r²SCAN+rVV10": -1.34, "rev-vdW-DF2": -1.14, "optB88-vdW": -1.27}, {"member": "phenol", "r²SCAN+rVV10": -1.13, "rev-vdW-DF2": -0.92}, {"member": "pyridine", "r²SCAN+rVV10": -1.34, "rev-vdW-DF2": -0.94}, {"member": "pyrrole", "r²SCAN+rVV10": -0.8, "rev-vdW-DF2": -0.67, "optB88-vdW": -0.77}, {"member": "tBuCOOH [pivalic acid]", "r²SCAN+rVV10": -1.33, "rev-vdW-DF2": -1.13, "optB88-vdW": -1.25}, {"member": "thiophene", "rev-vdW-DF2": -0.91, "optB88-vdW": -1.06}, {"member": "toluidine [p-toluidine]", "optB88-vdW": -1.48}, {"member": "triazole [1,2,4-triazole]", "rev-vdW-DF2": -1.03, "optB88-vdW": -1.11}]}, {"quantity": "the energy of the fastest reaction's top, from the reactants, in eV", "methods_and_checks": ["Plane-wave PAW DFT on slabs in the DFT code. Learned potentials proposed the structures, r²SCAN+rVV10 converged them, and any other method is a single point on those. Energies have no zero-point terms. The fastest of the searched reactions is taken for each member, by transition-state theory at 250 °C and 10 Pa, so its sort can change along the series. No rate can exceed the gas's collisions with a site. A star marks what is bound to the surface, and an amorphous face is one small patch, whose sites may not be typical. A product can fall back until its by-product leaves, or until a further step uses it up, which is assumed to take a second. An H atom that splits off an arriving molecule on a metal is assumed not to return. This method's transition states missed our check against measurements: r²SCAN+rVV10 put 18 of 19, mostly of small molecules on silicon and metals, lower against the gas than experiments do, and was off by 0.38 eV on average (76% of their mean size, or 3.7 decades in a rate at 250 °C), and rev-vdW-DF2 by 0.30 eV (59%). A second check judged r²SCAN+rVV10's mean errors by pass marks that we fixed beforehand. Its measurements are mostly of small molecules, and its desorptions mostly of weakly bound ones, near 200 K. The 55 free-energy barriers to desorption from metals were 22% off, mostly too high, which passes, but is no better than guessing one value for all (rev-vdW-DF2 was 30% off, mostly too low, and misses). Without Au and Ag r²SCAN+rVV10's error is 32%, which would miss. The 31 on bare oxides and graphite were 18% off, which passes (rev-vdW-DF2 was 29% off, and misses). The 20 prefactors of desorption were 1.5 decades off, mostly too high, which only just passes, but is no better than guessing one value for all. The 16 free-energy barriers to a first reaction on metals were 26% off, mostly too low, which misses (rev-vdW-DF2 was 26% off, mostly too low, and misses). The 14 free-energy barriers to a layer's decomposition on metals were 51% off, mostly too high, which misses, and is no better than guessing one value for all (rev-vdW-DF2 was 50% off, and misses). The worst was four times too high, in a perfect layer that left its fragments no free site, and 3 more layers gave no value. The 10 chances that a precursor reacts at a collision were 4.2 decades off, too high in 8, which misses, and is no better than guessing one value for all (rev-vdW-DF2 was 4.0 decades off, too high in 8, and misses). About half of those references are our estimates from the dose that saturates a face, whereas the calculation is for its best site. The 12 chances that H₂ or CH₄ reacts at a collision with a metal were 1.6 decades off, too high in 12, which passes (rev-vdW-DF2 was 1.0 decades off, too high in 10, and passes). The 43 full layers' densities were 27% off, which misses. On metals the outcome was right for 42 of 43 molecules that react on heating, and 18 of 27 that leave whole, which misses. Another 5 of its slowest cases hadn't ended. No rate was checked for a precursor of Mo, Ru or Hf, on a native oxide, or for any precursor on a layer. These are calculated steps on ideal slabs, and no forecast of whether or where a film grows, even where the methods agree. A rule that we built on such steps called 22 of 50 published cases of selective deposition rightly (44%), where always saying “no selectivity” gets 25."], "members": [{"member": "APTES [(3-aminopropyl)triethoxysilane]", "note": "APTES → Si(OEt)₂(C₃H₈N)* + OEt*. Its product is only a shoulder just past the saddle, and no settled form of it was found. The bound molecule comes within 2.7 Å of its periodic image, so its energy includes that contact.", "rev-vdW-DF2": -1.74, "optB88-vdW": -2.06}, {"member": "AcOH [acetic acid]", "note": "AcOH → OAc* + H*, by O–H scission, with the H going to the face's N.", "r²SCAN+rVV10": -1.19, "rev-vdW-DF2": -1.01, "optB88-vdW": -1.08}, {"member": "BuCCH [1-hexyne]", "note": "BuCCH → C₆H₉* + H*, by C–H scission, on the face's metal atoms.", "r²SCAN+rVV10": 0.0, "rev-vdW-DF2": 0.3, "optB88-vdW": 0.12}, {"member": "BuCHCH₂ [1-hexene]", "note": "BuCHCH₂ → C₆H₁₁* + H*, by C–H scission, on the face's metal atoms. Another reaction is quicker, but mostly turns back (BuCHCH₂ → C₆H₁₁* + H*, by C–H scission, with the H going to the face's N). The bound molecule comes within 2.9 Å of its periodic image, so its energy includes that contact.", "r²SCAN+rVV10": 0.47, "rev-vdW-DF2": 0.7}, {"member": "BuCN [pentanenitrile]", "note": "BuCN → C₅H₈N* + H*, by C–H scission, on the face's metal atoms. Another reaction is quicker, but mostly turns back (BuCN → C₅H₈N* + H*, by C–H scission, with the H going to the face's N).", "r²SCAN+rVV10": 0.3, "rev-vdW-DF2": 0.5, "optB88-vdW": 0.38}, {"member": "BuNH₂ [butylamine]", "note": "BuNH₂ → C₄H₁₀N* + H*, by C–H scission, on the face's metal atoms. Another reaction is quicker, but mostly turns back (BuNH₂ → C₄H₁₀N* + H*, by N–H scission, with the H going to the face's N).", "rev-vdW-DF2": 0.59, "optB88-vdW": 0.46}, {"member": "BuPO₃H₂ [butylphosphonic acid]", "note": "BuPO₃H₂ → O₂P(OH)Bu* + H*, by O–H scission, with the H going to the face's N. A path with no barrier was found. The bound molecule's P has become five-fold, by a covalent bond to the face's N. The binding includes that addition, and no barrier to it was searched for."}, {"member": "BuSH [butanethiol]", "note": "BuSH → SBu* + H*, by S–H scission, on the face's metal atoms.", "r²SCAN+rVV10": -0.4, "rev-vdW-DF2": -0.21, "optB88-vdW": -0.37}, {"member": "CF₃COOH [trifluoroacetic acid]", "note": "CF₃COOH → O₂CCF₃* + H*, with the H going to the face's N. A path with no barrier was found."}, {"member": "CF₃C₂H₄SH [3,3,3-trifluoropropanethiol]", "note": "CF₃C₂H₄SH → C₃H₄F₃S* + H*, by S–H scission, on the face's metal atoms.", "r²SCAN+rVV10": -0.43, "rev-vdW-DF2": -0.23, "optB88-vdW": -0.39}, {"member": "C₆H₆ [benzene]", "note": "C₆H₆ → C₆H₅* + H*, by C–H scission, on the face's metal atoms. Another reaction is quicker, but mostly turns back (C₆H₆ → C₆H₅* + H*, by C–H scission, with the H going to the face's N).", "r²SCAN+rVV10": 1.09, "rev-vdW-DF2": 1.27}, {"member": "EtI [iodoethane]", "note": "EtI → I* + C₂H₅*. A path with no barrier was found."}, {"member": "EtOH [ethanol]", "note": "EtOH → OEt* + H*, by O–H scission, with the H going to the face's N.", "rev-vdW-DF2": -0.4, "optB88-vdW": -0.46}, {"member": "EtSH [ethanethiol]", "note": "EtSH → SEt* + H*, by S–H scission, on the face's metal atoms.", "r²SCAN+rVV10": -0.25, "rev-vdW-DF2": -0.11, "optB88-vdW": -0.2}, {"member": "Et₂S [diethyl sulfide]", "note": "Et₂S → C₂H₅S* + C₂H₅*.", "r²SCAN+rVV10": 0.01, "rev-vdW-DF2": 0.22, "optB88-vdW": 0.04}, {"member": "Et₂S₂ [diethyl disulfide]", "note": "Et₂S₂ → C₂H₅S* + C₂H₅S*. A path with no barrier was found."}, {"member": "HCOOH [formic acid]", "note": "HCOOH → O₂CH* + H*, by O–H scission, with the H going to the face's N.", "r²SCAN+rVV10": -1.17, "rev-vdW-DF2": -1.0, "optB88-vdW": -1.06}, {"member": "Hacac [acetylacetone (enol)]", "note": "Hacac → acac* + H*, by O–H scission, with the H going to the face's N.", "rev-vdW-DF2": -0.92, "optB88-vdW": -1.09}, {"member": "HexSH [hexanethiol]", "note": "HexSH → C₆H₁₃S* + H*, by S–H scission, on the face's metal atoms. The bound molecule comes within 2.3 Å of its periodic image, so its energy includes that contact.", "r²SCAN+rVV10": -0.73, "rev-vdW-DF2": -0.5, "optB88-vdW": -0.71}, {"member": "Hhfac [hexafluoroacetylacetone (enol)]", "note": "Hhfac → hfac* + H*, by O–H scission, with the H going to the face's N.", "r²SCAN+rVV10": -2.66, "rev-vdW-DF2": -1.97, "optB88-vdW": -2.27}, {"member": "Hthd [2,2,6,6-tetramethyl-3,5-heptanedione (enol)]", "note": "Hthd → thd* + H*, by O–H scission, with the H going to the face's N. Its cell is the wider one.", "rev-vdW-DF2": -0.99, "optB88-vdW": -1.24}, {"member": "IMe [1,3-dimethylimidazol-2-ylidene]", "note": "IMe → C₅H₇N₂* + H*, by C–H scission, on the face's metal atoms. Another reaction is quicker, but mostly turns back (IMe → C₅H₈N₂*, with new covalent bonds).", "r²SCAN+rVV10": -0.07, "rev-vdW-DF2": 0.08, "optB88-vdW": -0.03}, {"member": "MeSH [methanethiol]", "note": "MeSH → SMe* + H*, by S–H scission, on the face's metal atoms. Another reaction is quicker, but mostly turns back (MeSH → SMe* + H*, by S–H scission, with the H going to the face's N).", "r²SCAN+rVV10": -0.22, "rev-vdW-DF2": -0.09, "optB88-vdW": -0.17}, {"member": "MeSO₃H [methanesulfonic acid]", "note": "MeSO₃H → O₃SMe* + H*, by O–H scission, with the H going to the face's N. A path with no barrier was found."}, {"member": "NMe₃ [trimethylamine]", "note": "NMe₃ → C₃H₈N* + H*, by C–H scission, on the face's metal atoms. Another reaction is quicker, but mostly turns back (NMe₃ → C₃H₈N* + H*, by C–H scission, with the H going to the face's N).", "r²SCAN+rVV10": 0.78, "rev-vdW-DF2": 0.92, "optB88-vdW": 0.81}, {"member": "OctPO₃H₂ [octylphosphonic acid]", "note": "OctPO₃H₂ → C₈H₁₈O₃P* + H*, by O–H scission, with the H going to the face's N. A path with no barrier was found. Its cell is the wider one. The bound molecule comes within 2.5 Å of its periodic image, so its energy includes that contact. The bound molecule's P has become five-fold, by a covalent bond to the face's N. The binding includes that addition, and no barrier to it was searched for."}, {"member": "OctSH [1-octanethiol]", "note": "OctSH → C₈H₁₇S* + H*, by S–H scission, on the face's metal atoms. Its cell is the wider one.", "r²SCAN+rVV10": -0.88, "rev-vdW-DF2": -0.61}, {"member": "PhCOOH [benzoic acid]", "note": "PhCOOH → C₇H₅O₂* + H*, by O–H scission, with the H going to the face's N.", "r²SCAN+rVV10": -1.58, "rev-vdW-DF2": -1.25, "optB88-vdW": -1.41}, {"member": "PhNMe₂ [N,N-dimethylaniline]", "note": "PhNMe₂ → C₈H₁₀N* + H*, by C–H scission, on the face's metal atoms. Another reaction is quicker, but mostly turns back (PhNMe₂ → C₈H₁₀N* + H*, by C–H scission, with the H going to the face's N).", "r²SCAN+rVV10": 0.19, "rev-vdW-DF2": 0.5}, {"member": "PhPO₃H₂ [phenylphosphonic acid]", "note": "PhPO₃H₂ → C₆H₆O₃P* + H*, by O–H scission, with the H going to the face's N. A path with no barrier was found."}, {"member": "PhSH [benzenethiol]", "note": "PhSH → SPh* + H*, by S–H scission, on the face's metal atoms.", "r²SCAN+rVV10": -0.88, "rev-vdW-DF2": -0.64, "optB88-vdW": -0.79}, {"member": "Si(nBu)(OH)₃ [butyltrihydroxysilane]", "note": "Si(nBu)(OH)₃ → C₄H₁₁O₃Si* + H*, by O–H scission, with the H going to the face's N.", "optB88-vdW": -1.43}, {"member": "Si(nPr)(OMe)₃ [trimethoxy(propyl)silane]", "note": "Si(nPr)(OMe)₃ → Si(nPr)(OMe)₂* + OMe*. The bound molecule comes within 2.8 Å of its periodic image, so its energy includes that contact.", "rev-vdW-DF2": -1.04}, {"member": "Si(nPr)Cl₃ [trichloro(propyl)silane]", "note": "Si(nPr)Cl₃ → Si(nPr)Cl₂* + Cl*.", "r²SCAN+rVV10": -1.75, "rev-vdW-DF2": -1.45, "optB88-vdW": -1.67}, {"member": "SiH₃(nBu) [butylsilane]", "note": "SiH₃(nBu) → SiH₂(nBu)* + H*.", "r²SCAN+rVV10": -0.18, "rev-vdW-DF2": 0.1, "optB88-vdW": -0.07}, {"member": "SiMe(NMe₂)₃ [tris(dimethylamino)(methyl)silane]", "note": "SiMe(NMe₂)₃ → SiMe(NMe₂)₂* + NMe₂*.", "r²SCAN+rVV10": -0.7, "rev-vdW-DF2": -0.44, "optB88-vdW": -0.66}, {"member": "SiMe₂(C₂H₄CF₃)(NMe₂) [(dimethylamino)dimethyl(3,3,3-trifluoropropyl)silane]", "note": "SiMe₂(C₂H₄CF₃)(NMe₂) → C₇H₁₅F₃NSi* + H*, by C–H scission, on the face's metal atoms. Another reaction is quicker, but mostly turns back (SiMe₂(C₂H₄CF₃)(NMe₂) → C₇H₁₅F₃NSi* + H*, by C–H scission, with the H going to the face's N).", "r²SCAN+rVV10": 0.1, "rev-vdW-DF2": 0.43, "optB88-vdW": 0.16}, {"member": "SiMe₂(NMe₂)₂ [bis(dimethylamino)dimethylsilane]", "note": "SiMe₂(NMe₂)₂ → SiMe₂(NMe₂)* + NMe₂*.", "r²SCAN+rVV10": -0.45, "rev-vdW-DF2": -0.18, "optB88-vdW": -0.37}, {"member": "SiMe₂(nBu)(NMe₂) [butyl(dimethylamino)dimethylsilane]", "note": "SiMe₂(nBu)(NMe₂) → C₈H₂₀NSi* + H*, by C–H scission, on the face's metal atoms. Another reaction is quicker, but mostly turns back (SiMe₂(nBu)(NMe₂) → C₈H₂₀NSi* + H*, by C–H scission, with the H going to the face's N). The bound molecule comes within 2.4 Å of its periodic image, so its energy includes that contact.", "r²SCAN+rVV10": -0.01, "rev-vdW-DF2": 0.29, "optB88-vdW": 0.04}, {"member": "SiMe₂(nOct)(NMe₂) [(dimethylamino)dimethyl(octyl)silane]", "note": "SiMe₂(nOct)(NMe₂) → SiMe₂(nOct)* + NMe₂*. Another reaction is quicker, but mostly turns back (SiMe₂(nOct)(NMe₂) → C₁₂H₂₈NSi* + H*, by C–H scission, with the H going to the face's N). Its cell is the wider one. The bound molecule comes within 2.4 Å of its periodic image, so its energy includes that contact.", "rev-vdW-DF2": 0.05, "optB88-vdW": -0.34}, {"member": "SiMe₂Cl₂ [dichlorodimethylsilane]", "note": "SiMe₂Cl₂ → SiMe₂Cl* + Cl*. Another proposed path, which might be lower, came to nothing in DFT.", "r²SCAN+rVV10": -1.4, "rev-vdW-DF2": -1.1}, {"member": "SiMe₃(NHSiMe₃) [hexamethyldisilazane]", "note": "SiMe₃(NHSiMe₃) → SiMe₃* + NHSiMe₃*. Another reaction is quicker, but mostly turns back (SiMe₃(NHSiMe₃) → hmds* + H*, by N–H scission, with the H going to the face's N).", "rev-vdW-DF2": 0.62, "optB88-vdW": 0.4}, {"member": "SiMe₃(NMe₂) [(dimethylamino)trimethylsilane]", "note": "SiMe₃(NMe₂) → C₅H₁₄NSi* + H*, by C–H scission, on the face's metal atoms. Another reaction is quicker, but mostly turns back (SiMe₃(NMe₂) → C₅H₁₄NSi* + H*, by C–H scission, with the H going to the face's N).", "r²SCAN+rVV10": 0.33, "rev-vdW-DF2": 0.57, "optB88-vdW": 0.41}, {"member": "SiMe₃(OMe) [methoxytrimethylsilane]", "note": "SiMe₃(OMe) → C₄H₁₁OSi* + H*, by C–H scission, on the face's metal atoms. Another reaction is quicker, but mostly turns back (SiMe₃(OMe) → SiMe₃* + OMe*).", "rev-vdW-DF2": 0.71, "optB88-vdW": 0.57}, {"member": "SiMe₃Cl [chlorotrimethylsilane]", "note": "SiMe₃Cl → SiMe₃* + Cl*.", "r²SCAN+rVV10": 0.16, "rev-vdW-DF2": 0.33, "optB88-vdW": 0.17}, {"member": "SiPh(OMe)₃ [trimethoxy(phenyl)silane]", "note": "SiPh(OMe)₃ → SiPh(OMe)₂* + OMe*. The bound molecule comes within 2.6 Å of its periodic image, so its energy includes that contact.", "r²SCAN+rVV10": -1.25, "rev-vdW-DF2": -0.89, "optB88-vdW": -1.17}, {"member": "acetone", "note": "acetone → C₃H₅O* + H*, by C–H scission, on the face's metal atoms. Another reaction is quicker, but mostly turns back (acetone → C₃H₆O*, with new covalent bonds).", "r²SCAN+rVV10": -0.17, "rev-vdW-DF2": 0.04}, {"member": "aniline", "note": "aniline → C₆H₆N* + H*, by C–H scission, on the face's metal atoms. Another reaction is quicker, but mostly turns back (aniline → NHPh* + H*, by N–H scission, with the H going to the face's N).", "optB88-vdW": 0.26}, {"member": "benzotriazole", "note": "benzotriazole → C₆H₅N₃*, with its ring open.", "r²SCAN+rVV10": -1.38, "rev-vdW-DF2": -1.04, "optB88-vdW": -1.32}, {"member": "butanal", "note": "butanal → C₄H₇O* + H*, by C–H scission, on the face's metal atoms.", "r²SCAN+rVV10": -0.45, "optB88-vdW": -0.33}, {"member": "ethanedithiol [1,2-ethanedithiol]", "note": "ethanedithiol → C₂H₅S₂* + H*, by S–H scission, on the face's metal atoms.", "r²SCAN+rVV10": -0.66, "rev-vdW-DF2": -0.47, "optB88-vdW": -0.6}, {"member": "hexyne [3-hexyne]", "note": "hexyne → C₆H₉* + H*, by C–H scission, on the face's metal atoms.", "r²SCAN+rVV10": 0.21, "rev-vdW-DF2": 0.46}, {"member": "iPrOH [isopropanol]", "note": "iPrOH → OiPr* + H*, by O–H scission, with the H going to the face's N.", "r²SCAN+rVV10": -0.59, "rev-vdW-DF2": -0.44, "optB88-vdW": -0.51}, {"member": "imidazole", "note": "imidazole → C₃H₃N₂* + H*, by C–H scission, on the face's metal atoms. Another reaction is quicker, but mostly turns back (imidazole → N₂C₃H₃* + H*, by N–H scission, with the H going to the face's N).", "r²SCAN+rVV10": -0.08, "rev-vdW-DF2": 0.14, "optB88-vdW": 0.03}, {"member": "nPrCOOH [butanoic acid]", "note": "nPrCOOH → C₄H₇O₂* + H*, by O–H scission, with the H going to the face's N.", "r²SCAN+rVV10": -1.32, "rev-vdW-DF2": -1.11, "optB88-vdW": -1.23}, {"member": "phenol", "note": "phenol → OPh* + H*, by O–H scission, with the H going to the face's N.", "r²SCAN+rVV10": -0.99, "rev-vdW-DF2": -0.77, "optB88-vdW": -0.89}, {"member": "pyridine", "note": "pyridine → C₅H₄N* + H*, by C–H scission, on the face's metal atoms.", "r²SCAN+rVV10": -0.03, "rev-vdW-DF2": 0.21, "optB88-vdW": 0.08}, {"member": "pyrrole", "note": "pyrrole → C₄H₄N* + H*, by C–H scission, on the face's metal atoms. Another reaction is quicker, but mostly turns back (pyrrole → NC₄H₄* + H*, by N–H scission, with the H going to the face's N).", "optB88-vdW": 0.95}, {"member": "tBuCOOH [pivalic acid]", "note": "tBuCOOH → O₂CtBu* + H*, by O–H scission, with the H going to the face's N. A path with no barrier was found."}, {"member": "thiophene", "note": "thiophene → C₄H₃S* + H*, by C–H scission, on the face's metal atoms. Another reaction is quicker, but mostly turns back (thiophene → C₄H₄S*, with its ring open).", "r²SCAN+rVV10": 0.54, "rev-vdW-DF2": 0.8, "optB88-vdW": 0.66}, {"member": "toluidine [p-toluidine]", "note": "toluidine → C₇H₈N* + H*, by C–H scission, on the face's metal atoms. Another reaction is quicker, but mostly turns back (toluidine → C₇H₈N* + H*, by N–H scission, with the H going to the face's N).", "r²SCAN+rVV10": 0.03, "rev-vdW-DF2": 0.33}, {"member": "triazole [1,2,4-triazole]", "note": "triazole → C₂H₂N₃* + H*, by N–H scission, on the face's metal atoms. Another reaction is quicker, but mostly turns back (triazole → C₂H₂N₃* + H*, by N–H scission, with the H going to the face's N).", "rev-vdW-DF2": 0.0, "optB88-vdW": -0.09}]}, {"quantity": "the fastest reaction's barrier from the bound molecule, in eV"}, {"quantity": "the fastest reaction's effective free-energy barrier G at 250 °C and 10 Pa, in eV, such that its rate for a site is (kT/h) exp(−G/kT)"}]}